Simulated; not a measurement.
{"formula": "Sr2HoNbO6", "space_group": "P2_1/c", "property": "phonon spectrum", "method": {"name": "harmonic phonons by finite displacements in r²SCAN", "program": "Our DFT code for the forces and phonopy 4.13 for the interpolation, with our own scripts for the force constants and sums", "known_error": "In our tests of r²SCAN on insulators without moments, the highest optical frequency at Γ, without any longitudinal shift, was typically 1.3% from the measured one (91 crystals) and the entropy at 298 K 1.2% (62), with nine in ten within about 6 and 4%, but one soft polar mode was 30% too low."}, "notes": ["The force constants are from frozen waves at 8 distinct wavevectors, on a superlattice that is at least 11 Å across.", "The LO–TO splitting is from Born charges and ε∞ found by perturbation theory in our DFT code with r²SCAN.", "The sums over the modes are given whether or not the crystal survives to each temperature, and leave out anharmonicity and thermal expansion.", "The sums also lack the part of the 4f electrons that are held in the core.", "An instability between the calculated wavevectors could be missed, as could a weak one to a uniform strain.", "The Debye temperature is that of a Debye spectrum with the same mean frequency, and can lie far from the usual one, which rests on the sound waves.", "The dispersion's lines are in the reciprocal axes of the conventional cell, and run from Γ up to the wave that doubles the primitive cell. A point with * is interpolated, which is least sure for the lowest branches, and can make a real mode imaginary. At ζ = 0 the longitudinal modes have their shift for that direction.", "Wavevectors q are in the reciprocal axes of the conventional cell.", "Our tests of these vibrations against measurement had no crystal with a partly filled 4f shell in the core.", "The remaining notes are on the crystal's structure and ground state.", "Ho is calculated as trivalent, with its 4f electrons held in the core, so their moment and levels are left out. Its PAW file is pslibrary's, regenerated with an added f projector that was set by agreement with VASP.", "The gap in r²SCAN is usually too narrow, but the 4f levels that are left out, above all Pr's and Tb's, can really lie inside a wide gap, and make the real one narrower still."], "structure": {"cell": {"a": 5.797, "b": 5.87, "c": 10.049, "beta": 125.04}, "sites": [["Sr", "4e", 0.2579, 0.0362, 0.7497], ["Ho", "2a", 0, 0, 0], ["Nb", "2d", 0.5, 0, 0.5], ["O", "4e", 0.1848, 0.0229, 0.2646], ["O", "4e", 0.2668, 0.6984, 0.0406], ["O", "4e", 0.3479, 0.2253, 0.0439]], "relaxed_in": "r²SCAN", "starting_structure": "a calculated one from the Open Quantum Materials Database"}, "values": {"has_imaginary_modes": false, "highest_frequency_cm-1": 788, "optical_frequencies_at_gamma_cm-1": [86, 88, 99, 104, 105, 111, 114, 116, 118, 122, 127, 141, 142, 143, 152, 154, 160, 167, 171, 175, 178, 185, 194, 199, 230, 231, 241, 243, 258, 269, 275, 282, 304, 312, 313, 321, 341, 361, 370, 375, 402, 414, 420, 435, 447, 485, 494, 499, 505, 514, 516, 548, 550, 556, 699, 773, 788], "frequencies_at_zone_boundary_cm-1": {"q = (0, 0, 1/2)": [61, 61, 64, 64, 96, 96, 106, 106, 115, 115, 121, 121, 129, 129, 139, 139, 150, 150, 161, 161, 174, 174, 183, 183, 200, 200, 210, 210, 239, 239, 255, 255, 270, 270, 297, 297, 316, 316, 336, 336, 386, 386, 405, 405, 428, 428, 433, 433, 491, 491, 512, 512, 530, 530, 552, 552, 709, 709, 779, 779], "q = (1/2, 1/2, 1/2)": [64, 64, 76, 76, 95, 95, 100, 100, 106, 106, 109, 109, 117, 117, 124, 124, 145, 145, 173, 173, 187, 187, 187, 187, 209, 209, 220, 220, 238, 238, 258, 258, 278, 278, 302, 302, 344, 344, 358, 358, 367, 367, 376, 376, 436, 436, 448, 448, 494, 494, 497, 497, 513, 513, 555, 555, 698, 698, 773, 773], "q = (1/2, 0, 0)": [67, 74, 77, 78, 88, 90, 92, 98, 100, 105, 108, 113, 134, 143, 148, 153, 159, 163, 176, 180, 183, 186, 187, 188, 199, 205, 206, 211, 225, 228, 255, 260, 274, 280, 298, 314, 326, 336, 341, 354, 357, 360, 386, 395, 443, 444, 445, 447, 517, 518, 523, 526, 526, 531, 532, 537, 729, 732, 766, 767], "q = (0, 1/2, 1/2)": [69, 69, 82, 82, 86, 86, 95, 95, 102, 102, 112, 112, 144, 144, 167, 167, 169, 169, 177, 177, 181, 181, 189, 189, 204, 204, 206, 206, 246, 246, 255, 255, 269, 269, 303, 303, 337, 337, 356, 356, 369, 369, 390, 390, 428, 428, 433, 433, 521, 521, 528, 528, 530, 530, 536, 536, 732, 732, 765, 765], "q = (1/2, 0, 1/2)": [74, 74, 78, 78, 91, 91, 94, 94, 104, 104, 117, 117, 131, 131, 145, 145, 153, 153, 171, 171, 182, 182, 186, 186, 200, 200, 208, 208, 247, 247, 253, 253, 269, 269, 313, 313, 328, 328, 338, 338, 367, 367, 389, 389, 442, 442, 450, 450, 503, 503, 518, 518, 527, 527, 544, 544, 719, 719, 771, 771], "q = (1/2, 1/2, 0)": [79, 79, 84, 84, 91, 91, 96, 96, 102, 102, 106, 106, 118, 118, 122, 122, 169, 169, 173, 173, 182, 182, 192, 192, 211, 211, 221, 221, 247, 247, 262, 262, 286, 286, 306, 306, 339, 339, 347, 347, 368, 368, 375, 375, 436, 436, 449, 449, 496, 496, 504, 504, 536, 536, 542, 542, 710, 710, 768, 768], "q = (0, 1/2, 0)": [80, 80, 82, 82, 86, 86, 96, 96, 101, 101, 120, 120, 126, 126, 156, 156, 157, 157, 178, 178, 182, 182, 186, 186, 202, 202, 224, 224, 246, 246, 258, 258, 281, 281, 302, 302, 321, 321, 344, 344, 379, 379, 395, 395, 419, 419, 441, 441, 500, 500, 528, 528, 532, 532, 542, 542, 719, 719, 770, 770]}, "dispersion_cm-1": {"(ζ, 0, 0)": {"ζ = 0": [0, 0, 0, 86, 90, 99, 104, 105, 111, 114, 116, 118, 126, 127, 141, 142, 146, 152, 154, 160, 167, 174, 178, 185, 193, 194, 226, 230, 231, 243, 251, 259, 269, 275, 282, 304, 313, 316, 341, 360, 370, 375, 402, 414, 420, 421, 435, 447, 485, 494, 499, 510, 516, 548, 550, 556, 699, 706, 773, 788], "ζ = 1/4*": [49, 58, 79, 82, 91, 92, 100, 103, 106, 111, 116, 124, 125, 134, 138, 143, 147, 156, 160, 165, 169, 183, 185, 191, 196, 208, 216, 219, 235, 243, 248, 264, 274, 275, 302, 308, 311, 318, 333, 344, 367, 380, 388, 404, 431, 436, 442, 446, 497, 500, 512, 517, 527, 541, 545, 550, 711, 714, 771, 782], "ζ = 1/2": [67, 74, 77, 78, 88, 90, 92, 98, 100, 105, 108, 113, 134, 143, 148, 153, 159, 163, 176, 180, 183, 186, 187, 188, 199, 205, 206, 211, 225, 228, 255, 260, 274, 280, 298, 314, 326, 336, 341, 354, 357, 360, 386, 395, 443, 444, 445, 447, 517, 518, 523, 526, 526, 531, 532, 537, 729, 732, 766, 767]}, "(0, ζ, 0)": {"ζ = 0": [0, 0, 0, 86, 87, 101, 104, 105, 111, 114, 117, 118, 122, 127, 141, 143, 145, 152, 154, 160, 171, 175, 178, 182, 188, 199, 223, 230, 231, 241, 250, 258, 269, 282, 290, 312, 313, 321, 341, 361, 370, 373, 395, 402, 414, 420, 436, 447, 485, 498, 505, 514, 515, 548, 550, 556, 699, 704, 773, 788], "ζ = 1/4*": [48, 50, 78, 87, 92, 93, 98, 102, 111, 112, 115, 116, 124, 130, 131, 137, 153, 155, 166, 172, 178, 182, 187, 189, 192, 199, 219, 234, 241, 251, 252, 264, 265, 280, 292, 310, 318, 326, 334, 357, 365, 378, 404, 406, 410, 415, 438, 446, 499, 500, 508, 515, 521, 546, 547, 553, 707, 711, 769, 784], "ζ = 1/2": [80, 80, 82, 82, 86, 86, 96, 96, 101, 101, 120, 120, 126, 126, 156, 156, 157, 157, 178, 178, 182, 182, 186, 186, 202, 202, 224, 224, 246, 246, 258, 258, 281, 281, 302, 302, 321, 321, 344, 344, 379, 379, 395, 395, 419, 419, 441, 441, 500, 500, 528, 528, 532, 532, 542, 542, 719, 719, 770, 770]}, "(0, 0, ζ)": {"ζ = 0": [0, 0, 0, 86, 89, 99, 104, 107, 111, 114, 116, 118, 127, 134, 141, 142, 144, 152, 154, 160, 167, 173, 178, 185, 194, 195, 230, 230, 231, 243, 244, 264, 269, 275, 282, 304, 313, 321, 341, 361, 370, 375, 402, 408, 414, 420, 435, 447, 486, 494, 499, 514, 516, 548, 550, 556, 699, 707, 773, 788], "ζ = 1/4*": [34, 35, 65, 80, 84, 98, 98, 102, 109, 120, 122, 124, 131, 133, 141, 142, 144, 146, 154, 164, 169, 172, 178, 189, 192, 198, 217, 226, 233, 246, 246, 262, 268, 274, 285, 308, 311, 319, 332, 355, 371, 388, 399, 414, 416, 420, 435, 443, 487, 494, 506, 513, 517, 544, 551, 554, 703, 709, 774, 785], "ζ = 1/2": [61, 61, 64, 64, 96, 96, 106, 106, 115, 115, 121, 121, 129, 129, 139, 139, 150, 150, 161, 161, 174, 174, 183, 183, 200, 200, 210, 210, 239, 239, 255, 255, 270, 270, 297, 297, 316, 316, 336, 336, 386, 386, 405, 405, 428, 428, 433, 433, 491, 491, 512, 512, 530, 530, 552, 552, 709, 709, 779, 779]}}, "density_of_states": {"bin_width_cm-1": 40, "percent_of_modes": [0, 4, 15, 10, 12, 6, 8, 5, 6, 6, 4, 3, 7, 7, 0, 0, 0, 3, 1, 3]}, "mean_frequency_cm-1": 297, "mean_frequency_by_element_cm-1": {"Sr": 129, "Ho": 147, "Nb": 252, "O": 385}, "debye_temperature_of_the_mean_frequency_K": 569, "widest_gap_cm-1": 142, "branch_groups": [{"branches": 48, "range_cm-1": [0, 451], "kinetic_energy_percent": {"O": 51, "Sr": 25, "Ho": 12, "Nb": 12}}, {"branches": 8, "range_cm-1": [485, 556], "kinetic_energy_percent": {"O": 97}}, {"branches": 2, "range_cm-1": [698, 732], "kinetic_energy_percent": {"O": 93}}, {"branches": 2, "range_cm-1": [765, 788], "kinetic_energy_percent": {"O": 99}}], "zero_point_energy_meV_per_atom": 55.2, "vibrational_free_energy_meV_per_atom": {"50 K": 55, "100 K": 53, "200 K": 41, "298 K": 20, "600 K": -81, "1000 K": -272}, "vibrational_entropy_J_per_K_mol_atoms": {"50 K": 1.9, "100 K": 6.8, "200 K": 16.3, "298 K": 23.8, "600 K": 39.4, "1000 K": 51.7}, "isochoric_heat_capacity_J_per_K_mol_atoms": {"50 K": 4.2, "100 K": 10.2, "200 K": 17.2, "298 K": 20.5, "600 K": 23.6, "1000 K": 24.4}, "isochoric_specific_heat_at_298_K_J_per_g_K": 0.387, "mean_on_site_force_constant_N_per_m": {"Sr": 106, "Ho": 265, "Nb": 436, "O": 170}, "rms_displacement_along_one_axis_at_298_K_Å": {"Sr": 0.088, "Ho": 0.062, "Nb": 0.058, "O": 0.092}, "rms_displacement_along_one_axis_at_0_K_Å": {"Sr": 0.042, "Ho": 0.029, "Nb": 0.031, "O": 0.06}, "rms_displacement_by_axis_at_298_K_Å": {"Sr": {"a": 0.086, "b": 0.089, "c": 0.088}, "Ho": {"a": 0.062, "b": 0.062, "c": 0.063}, "Nb": {"a": 0.058, "b": 0.058, "c": 0.058}, "O": {"a": 0.089, "b": 0.093, "c": 0.091}}}, "ground_state": {"method": "r²SCAN", "program": "our DFT code", "energy_above_hull_meV_per_atom": 0, "magnetic_order_without_4f_moments": "none"}, "notes_on_the_results": {"notes": ["The optical frequencies at Γ are without the shift of the longitudinal modes, which takes none above the highest.", "The zone's boundary is listed only where a wave doubles the cell. The softest mode there has 38% of its kinetic energy on Ho, 33% on Sr, 16% on O and 13% on Nb, and moves the atoms mostly along a."]}, "run_times": {"this_property": ["Our DFT code, r²SCAN single point, 37 runs (20 atoms, 32 k-points): 17 to 29 s each on 4 vCPUs (AMD EPYC), summing to 13 min.", "Our DFT code, r²SCAN single point, 108 runs (40 atoms, 16 k-points): 11 to 27 s each on 16 vCPUs (AMD EPYC), summing to 28 min.", "Our DFT code, r²SCAN DFPT permittivity and Born charges with their ground state (20 atoms, 36 k-points, 144-point k-mesh for the field's response in a reduced basis): 2.8 min on 16 vCPUs (AMD EPYC).", "phonopy, phonon spectrum and thermal properties from given force constants (20 atoms): 5 s on 4 vCPUs (AMD EPYC).", "phonopy, phonon density of states from given force constants (20 atoms): 3 s on 4 vCPUs (AMD EPYC).", "phonopy, phonon dispersion from given force constants (20 atoms): 2 s on 4 vCPUs (AMD EPYC).", "Together these used 9.0 vCPU-hours."]}}